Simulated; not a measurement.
{"formula": "NaAgF4", "space_group": "I4/mcm", "property": "band gap under pressure", "method": {"name": "r²SCAN, from cells of slightly less and more volume with the shape and atoms relaxed, at 0 K", "program": "dft", "known_error": "In our tests of r²SCAN on nine mostly stiff crystals without moments, the gap's dE/d ln V was on average 1.0 eV from the measured one and its dE/dP 7 meV per GPa, though a soft crystal's error per GPa can be many times that."}, "notes": ["The remaining notes are on the crystal's structure and ground state.", "In our tests on oxides and fluorides of Cu or Ag that is beyond divalent, the gap in r²SCAN was typically 45 to 65% narrower than HSE06's, which may itself be too wide."], "values": {"gap_slope_with_pressure_meV_per_GPa": -29.3, "gap_slope_with_log_volume_eV": 1.24, "least_direct_gap_slope_with_log_volume_eV": 1.2, "hydrostatic_bulk_modulus_GPa": 42.2}, "structure": {"cell": {"a": 5.498, "c": 10.462}, "sites": [["Na", "4a", 0, 0, 0.25], ["Ag", "4d", 0, 0.5, 0], ["F", "16l", 0.1791, 0.6791, 0.1273]], "relaxed_in": "r²SCAN", "starting_structure": "a measured one from the Crystallography Open Database"}, "ground_state": {"method": "r²SCAN", "program": "dft", "energy_above_hull_meV_per_atom": 0, "band_gap_eV": 1.84, "magnetic_order": "none"}, "notes_on_the_results": {"notes": ["With 2% less and more volume (steps of 0.02 in ln V), and the shape and atoms relaxed, the pressure changes by +0.89 and −0.80 GPa, which is a bulk modulus of 42.2 GPa. Each 1% of volume changes a by 0.36% and c by 0.28%.", "The r²SCAN gap changes by −25 meV when squeezed and by +24 meV when stretched, so dE/d ln V is 1.24 eV and dE/dP is −29.3 meV per GPa.", "The least direct gap changes by −25 meV when squeezed and by +23 meV when stretched, so its dE/d ln V is 1.20 eV and its dE/dP is −28.4 meV per GPa."]}, "run_times": {"this_property": ["r²SCAN relaxation in a fixed cell, 5 runs (12 atoms, 245 k-points): from 7 s to 9 s (both of those: 2 steps) on 16 vCPUs (AMD EPYC), summing to 38 s.", "r²SCAN single point with band energies, 3 runs (12 atoms, 75 k-points, bands at 42 k-points): 7 to 8 s each on 4 vCPUs (AMD EPYC), summing to 23 s.", "Together these used 12 vCPU-minutes."]}}